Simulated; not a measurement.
{"formula": "Sc4AuSnN", "space_group": "Cmcm", "property": "Mössbauer parameters", "of": {"nucleus": "197Au"}, "method": {"name": "r²SCAN", "program": "dft", "known_error": "Those of linear gold(I) were 11 to 38% too small, and those of square-planar gold(III) up to 1.9 mm/s off, most of all where the measured one is near zero."}, "notes": ["Spin–orbit coupling is left out, which can move the gradients at and beside Au and Sn. In our tests it moved some heavy elements' by next to nothing, and Bi's in Bi₂Se₃ by over half.", "The line was fitted to shifts from −1.47 to +2.45 mm/s, so one outside that range may be further off."], "structure": {"cell": {"a": 6.193, "b": 14.28, "c": 6.177}, "sites": [["Sc", "4c", 0, 0.0774, 0.25], ["Sc", "4c", 0, 0.4068, 0.25], ["Sc", "8d", 0.25, 0.25, 0], ["Au", "4c", 0, 0.8836, 0.25], ["Sn", "4c", 0, 0.6085, 0.25], ["N", "4c", 0, 0.25, 0.25]], "relaxed_in": "r²SCAN", "starting_structure": "a calculated one from the Alexandria database"}, "values": {"sites": {"Au": {"isomer_shift_mm_per_s": null, "quadrupole_splitting_mm_per_s": 4.16, "Vzz_1e21_V_per_m2": 38.9, "asymmetry": 0.23, "Vzz_axis": "along b (towards a neighbouring Sc)"}}}, "ground_state": {"method": "r²SCAN", "program": "dft", "energy_above_hull_meV_per_atom": 85, "magnetic_order": "none"}, "notes_on_the_results": {"notes": ["The parameters are for atoms at rest. Velocities are for the γ ray of 77.3 keV. The splitting has the sign of eQVzz, for the ground level's tabulated quadrupole moment Q of +547 mb (Stone, IAEA, INDC(NDS)-0833, 2021).", "At Au the isomer shift comes out as +6.32 mm/s.", "By Löwdin's projections in the DFT code, Au's d orbitals hold 9.58 electrons, and dxy + dx²−y² − (dxz + dyz)/2 − dz² is +0.02, with z along the axis of Vzz. These counts move charge from anions to cations, so they compare only between sites with like neighbours, and to about 0.03 electron. A positive imbalance makes Vzz more positive, but uneven p orbitals, which aren't counted, often outweigh it.", "The isomer shift is against a source in Pt, from the density at the nucleus by a straight line that is fitted to the measured shifts of 12 sites. It misses those by nearly a fifth of their range, so the shift isn't given as a value."]}, "run_times": {"this_property": ["r²SCAN single point with electric field gradients (14 atoms, 864 k-points): 2.1 min on 4 vCPUs (Intel Xeon).", "r²SCAN single point with electric field gradients on a coarser k-mesh as a check (14 atoms, 320 k-points): 70 s on 4 vCPUs (Intel Xeon).", "r²SCAN single point (14 atoms, 320 k-points): 25 s on 16 vCPUs (Intel Xeon).", "Together these used 20 vCPU-minutes."]}}